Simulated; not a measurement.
{"formula": "Ti2InC", "space_group": "R-3m", "property": "electric field gradients and quadrupole couplings", "method": {"name": "r²SCAN", "program": "dft", "known_error": "In our tests on 74 crystals, 83 quadrupole couplings of various elements lay typically 10% from the measured ones, and within 25% four times in five, though small ones can be far off."}, "notes": ["The gradients are for atoms at rest. Vzz is the tensor's principal value of largest size. A coupling is the size of eQVzz/h, for the isotope's tabulated quadrupole moment Q (Stone, IAEA, INDC(NDS)-0833, 2021).", "Spin–orbit coupling is left out, which can move the gradients at and beside In. In our tests it moved some heavy elements' by next to nothing, and Bi's in Bi₂Se₃ by over half."], "caution": "Some of these results are doubtful; see the notes after them.", "structure": {"cell": {"a": 3.132, "c": 21.228}, "sites": [["Ti", "6c", 0, 0, 0.2189], ["In", "3a", 0, 0, 0], ["C", "3b", 0, 0, 0.5]], "relaxed_in": "r²SCAN", "starting_structure": "a calculated one from the Alexandria database"}, "values": {"sites": {"Ti": {"Vzz_1e21_V_per_m2": 2.73, "asymmetry": 0.0, "isotope": "49Ti", "quadrupole_coupling_size_MHz": 16.3, "highest_NQR_line_MHz": 3.5}, "In": {"Vzz_1e21_V_per_m2": -25.2, "asymmetry": 0.0, "Vzz_axis": "along c", "isotope": "115In", "quadrupole_coupling_size_MHz": 470, "highest_NQR_line_MHz": 78.4}, "C": {"Vzz_1e21_V_per_m2": 0.15, "asymmetry": 0.0}}}, "ground_state": {"method": "r²SCAN", "program": "dft", "energy_above_hull_meV_per_atom": 29, "magnetic_order": "none"}, "notes_on_the_results": {"notes": ["By Löwdin's projections, In's p orbital along the axis of Vzz holds 1.10 electrons, and the two across it 0.66 each on average. These counts move charge from anions to cations, so they compare only between sites with like neighbours, and to about 0.03 electron. In our tests such counts followed large changes of a gradient, but not always those of about 10%.", "At Ti and C, a coarser mesh of k-points may change the gradient by up to a quarter, or by 0.04 × 10²¹ V/m² where it is small.", "The remaining notes are on the crystal's structure and ground state.", "The crystal lies 29 meV per atom above another structure of this formula, one from the Materials Project in space group P6_3/mmc."]}, "run_times": {"this_property": ["r²SCAN single point with electric field gradients, 2 runs (4 atoms): 7 s (8,000 k-points) and 20 s (21,296 k-points) on 16 vCPUs (Intel Xeon).", "r²SCAN single point (4 atoms, 4,624 k-points): 32 s on 4 vCPUs (Intel Xeon).", "Together these used 9.3 vCPU-minutes."]}}